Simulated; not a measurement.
{"formula": "MgZn2", "space_group": "P6_3/mmc", "property": "Seebeck coefficient against doping and temperature", "of": {"carriers": "holes"}, "method": {"name": "Boltzmann equation at a constant relaxation time, on r²SCAN's bands with spin–orbit coupling", "program": "The DFT code and BoltzTraP2 26.3.1", "known_error": "In our tests on six undoped semimetals at 300 K, it had the wrong sign in four, and missed the measured coefficients by 9 to 177 μV/K. In later tests with the DFT code on ScAs and WSi₂, whose bands overlap by over 1 eV, it had the right signs, and missed their small coefficients by up to 7 μV/K. Our only test on a doped crystal whose bands overlap by over 0.1 eV in r²SCAN was Cu₃SbSe₄, which is really a semiconductor, and there it missed measured coefficients by up to 340 μV/K."}, "notes": ["Each mass is that of one parabolic band with as many holes and the same conductivity or Seebeck coefficient. Those are of the holes alone, and count the undoped crystal's own among them.", "The values without an axis are for grains of all orientations side by side.", "While one sign of carrier conducts, the coefficient depends on how the relaxation time changes with energy, and not on its length. The second set of values has scattering in proportion to the density of states, which in doped crystals missed measurements by more, nearly always falling short, and sometimes had the wrong sign. Among undoped semimetals it had the measured sign in CoSi, NbP, NbAs, TaAs and ScAs, but on r²SCAN's bands not in Fe₂VAl.", "Doping only moves the Fermi level in the static crystal's bands, which is crude at 10²¹ per cm³. Phonon drag and polarons are left out, and whether the crystal can be so doped or so heated isn't calculated."], "caution": "Some of these results are doubtful; see the notes after them.", "values": {"seebeck_coefficient_microvolt_per_K": null}, "structure": {"cell": {"a": 5.131, "c": 8.426}, "sites": [["Mg", "4f", "1/3", "2/3", 0.0625], ["Zn", "2a", 0, 0, 0], ["Zn", "6h", 0.8307, 0.6614, 0.25]], "relaxed_in": "r²SCAN", "starting_structure": "a calculated one from the Materials Project"}, "ground_state": {"method": "r²SCAN", "program": "dft", "energy_above_hull_meV_per_atom": 0, "magnetic_order": "none"}, "notes_on_the_results": {"notes": ["The interpolation misses further points by about 27 meV and puts a band edge 44 meV beyond every calculated level, which is more than our check allows. So the figures are only a guide, and aren't counted as this crystal's values.", "The undoped crystal's own electrons and holes change the coefficient by 10 μV/K or more up to 10²¹ per cm³ at 300 K, up to 10²¹ at 600 K and up to 10²¹ at 900 K, and the second set's often at heavier doping and lower temperature too. Those values, of which some even have their sign reversed, hang on the overlap, and on giving electrons and holes the same relaxation time. r²SCAN can close a real gap.", "The bands have an overlap of 2.05 eV, against an overlap of 1.85 eV without spin–orbit coupling. A narrow gap or an overlap can change much with the method, and these results with it.", "Within 0.3 eV of their top, the valence bands have maxima at a point near k = (0.37, 0.26, 0) (6 valleys) and at a point near k = (0.33, 0.33, 0.04) (4 valleys, 0.09 eV lower). Here k is in the reciprocal axes of the conventional cell. Valleys with a barrier of under 15 meV between them count as one.", "BoltzTraP2 interpolated the bands from 676 k-points that symmetry leaves distinct, and misses further points in and around the overlap by about 27 meV.", "If the real crystal has a gap, even HSE06 may leave it too narrow or closed, since the structure was relaxed without one, which can move the bonds that set it.", "The undoped values hang on the overlap, and the coefficient above all on the assumption that electrons and holes have the same relaxation time.", "The highest power factor is sought among the dopings of 10¹⁷ to 10²¹ per cm³ that give the coefficient the carriers' own sign, and leave the Fermi level within 0.5 eV of the overlap. At 300, 600 and 900 K it is still rising at one of those limits. At 300, 600 and 900 K its coefficient is under 100 μV/K in size, so the carriers' own conduction of heat would leave a poor thermoelectric."]}, "run_times": {"this_property": ["r²SCAN+SOC single point with band energies, 4 runs (12 atoms, 320 k-points): from 13 s (bands at 30 k-points) to 3.1 min (bands at 249 k-points) on 16 vCPUs (AMD EPYC), summing to 4.8 min.", "BoltzTraP2, band interpolation and Boltzmann transport (12 atoms, 17 bands, 676 irreducible k-points): 34 s on 4 vCPUs (Intel Xeon).", "BoltzTraP2, band interpolation and search for valleys (12 atoms, 17 bands, 676 irreducible k-points): 23 s on 4 vCPUs (Intel Xeon).", "Together these used 81 vCPU-minutes."]}}